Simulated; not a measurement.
{"formula": "Mg2IrPd", "space_group": "P4/mmm", "property": "relaxed structure and formation energy", "method": {"name": "r²SCAN", "program": "our DFT code", "known_error": "On alloys and other crystals with few anions or none in our tests, it missed measured formation enthalpies by 0.05 eV per atom and volumes by 1.5% on average. Its competing phases and elements may have used any of our builds. Put on one zero, their energies agreed within 0.13 meV per atom in nine of ten, but about one magnetic run in fifty ended in another state."}, "notes": ["A learned potential took the relaxation's first steps, and DFT finished it. No distortion of lower symmetry was looked for, except any that an order of spins or orbitals brings, so the crystal may be unstable against one.", "The values with spin–orbit coupling rest on a further run, with no atom moved. All the others leave it out. In our tests on six compounds, our DFT code and VASP differed by 0.01 eV per atom on average in the coupling's effect on the formation energy.", "The hull is built from a list of measured and predicted phases of these elements, in the same method. Most of those were relaxed by a learned potential and then loosely by DFT, which in a few left the potential's cell as it was.", "In our tests the cohesive energies of 22 transition metals missed by 0.4 eV per atom on average, and a compound carries its elements' errors in proportion.", "The states at the Fermi level are averaged over about 0.1 eV.", "The formation energy is relative to hcp Mg, fcc Ir and fcc Pd (ferromagnetic in r²SCAN, unlike the real metal; the moments lower that metal by about 10 meV per Pd atom)."], "structure": {"cell": {"a": 4.369, "c": 3.161}, "sites": [["Mg", "2e", 0, 0.5, 0.5], ["Ir", "1a", 0, 0, 0], ["Pd", "1c", 0.5, 0.5, 0]], "relaxed_in": "r²SCAN", "before_relaxation": {"source": "a calculated one from the Alexandria database", "space_group": "P4/mmm", "cell": {"a": 4.418, "c": 3.179}, "sites": [["Mg", "2e", 0, 0.5, 0.5], ["Ir", "1a", 0, 0, 0], ["Pd", "1c", 0.5, 0.5, 0]]}}, "values": {"formation_energy_eV_per_atom": -0.545, "energy_above_hull_meV_per_atom": 18, "cohesive_energy_eV_per_atom": 4.21, "band_gap_eV": 0.0, "states_at_fermi_level_per_eV_per_atom": 0.29, "unenhanced_sommerfeld_coefficient_mJ_per_K2_per_mol_of_atoms": 0.68, "density_g_per_cm3": 9.56, "volume_Å3_per_atom": 15.08, "magnetic_order": "none", "formation_energy_with_spin_orbit_eV_per_atom": -0.53, "band_gap_with_spin_orbit_eV": 0.0, "states_at_fermi_level_with_spin_orbit_per_eV_per_atom": 0.29, "dimensions_of_bonding": 3, "is_polar": false, "nearest_neighbours_Å": {"Mg–Ir": 2.7, "Mg–Pd": 2.7}, "neighbours": {"Mg": "4 Ir at 2.70 Å, 4 Pd at 2.70 Å and 6 Mg (4 at 3.09 and 2 at 3.16 Å)", "Ir": "8 Mg at 2.70 Å, 4 Pd at 3.09 Å and 2 Ir at 3.16 Å", "Pd": "8 Mg at 2.70 Å, 4 Ir at 3.09 Å and 2 Pd at 3.16 Å"}, "lowest_mixture_of_other_formulas": [{"formula": "Mg4IrPd3", "space_group": "P4/mmm", "share_of_atoms": 0.667, "formation_energy_eV_per_atom": -0.645, "structure_is_by_analogy": true}, {"formula": "MgIr", "space_group": "Cmce", "share_of_atoms": 0.333, "formation_energy_eV_per_atom": -0.401, "structure_is_from": "the Materials Project"}], "energy_above_that_mixture_meV_per_atom": 18}, "notes_on_the_results": {"notes": ["Another structure of this formula, one from the Materials Project in space group Fm-3m, lies 21 meV per atom above the crystal.", "No lower state came from starting with parallel spins."]}, "run_times": {"relaxation_and_ground_state": ["The learned potential PET-MAD, first guess at the structure, which DFT may not use (4 atoms): 9 s on 4 vCPUs (AMD EPYC).", "Our DFT code, r²SCAN single point, 4 runs (4 atoms): from 3 s (504 k-points, light settings) to 7 s (504 k-points, spin-polarised, light settings) on 4 vCPUs (AMD EPYC), summing to 21 s.", "Our DFT code, r²SCAN relaxation (4 atoms, 576 k-points, 4 steps): 8 s on 4 vCPUs (AMD EPYC).", "Our DFT code, r²SCAN relaxation (4 atoms, 3,388 k-points, 6 steps): 11 s on 16 vCPUs (AMD EPYC).", "Our DFT code, r²SCAN single point with band energies (4 atoms, 700 k-points, bands at 328 k-points): 10 s on 4 vCPUs (AMD EPYC).", "Our DFT code, r²SCAN single point with density of states (4 atoms, 2,662 k-points): 14 s on 4 vCPUs (AMD EPYC).", "Our DFT code, r²SCAN+SOC single point with density of states (4 atoms, 2,662 k-points): 17 s on 16 vCPUs (AMD EPYC).", "Together these used 12 vCPU-minutes."]}}